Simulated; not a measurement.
{"formula": "C11H12O6", "space_group": "P-1", "property": "effective masses", "method": {"name": "r²SCAN+rVV10 without spin–orbit coupling or phonons, as the bare bands' conductivity masses, averaged over each edge's carriers at 300 K", "program": "The DFT code and BoltzTraP2 26.3.1"}, "notes": ["A carrier's mass is the harmonic mean over directions.", "The distance to the next band is the least at one k-point, among the states within 0.1 eV of the edge.", "A density-of-states mass gives the effective density of states at 300 K, and can lie under the conductivity mass where a band isn't parabolic.", "Coordinates of k are in the reciprocal axes of the conventional cell.", "The remaining notes are on the crystal's structure and ground state.", "In a crystal of molecules, the gap in r²SCAN+rVV10 was typically 35 to 45% narrower than by G₀W₀ in our tests."], "caution": "The crystal's structure or ground state is in some doubt; see the notes after the results.", "structure": {"cell": {"a": 7.054, "b": 7.66, "c": 10.147, "alpha": 104.91, "beta": 107.08, "gamma": 87.29}, "sites": [["C", "2i", -0.0127, 0.2025, 0.4212], ["C", "2i", 0.0568, 0.7022, 0.4547], ["C", "2i", 0.0494, 0.4101, 0.8162], ["C", "2i", 0.0909, 0.3307, 0.68], ["C", "2i", 0.0913, 0.028, 0.1763], ["C", "2i", 0.1778, 0.1431, 0.4279], ["C", "2i", 0.2855, 0.273, 0.6813], ["C", "2i", 0.3848, 0.6776, 0.5975], ["C", "2i", 0.3273, 0.1815, 0.5578], ["C", "2i", 0.4588, 0.3136, 0.8141], ["C", "2i", 0.4715, 0.1811, 0.9015], ["H", "2i", -0.0394, 0.9492, 0.1662], ["H", "2i", 0.1216, 0.4526, 0.0867], ["H", "2i", 0.1283, 0.83, 0.6787], ["H", "2i", 0.0484, 0.1604, 0.1574], ["H", "2i", 0.167, -0.0442, 0.1001], ["H", "2i", 0.3348, 0.6156, 0.6676], ["H", "2i", 0.412, 0.8223, 0.6445], ["H", "2i", 0.4033, 0.8728, 0.9223], ["H", "2i", 0.4041, 0.6977, 0.2172], ["H", "2i", 0.5202, 0.6155, 0.5807], ["H", "2i", 0.4599, 0.45, 0.881], ["H", "2i", 0.4773, 0.1415, 0.5609], ["O", "2i", 0.1092, 0.4905, 0.1863], ["O", "2i", 0.157, 0.3835, 0.93], ["O", "2i", 0.2409, 0.6437, 0.4597], ["O", "2i", 0.2324, 0.0489, 0.3136], ["O", "2i", 0.3853, 0.0322, 0.8518], ["O", "2i", 0.4089, 0.7686, 0.968]], "relaxed_in": "r²SCAN+rVV10", "starting_structure": "a measured one from the Crystallography Open Database"}, "values": {"electron_mass_mₑ": 4.3, "electron_masses_by_direction_mₑ": {"at 5° from [011]": 1.8, "at 22° from [110]": 12, "at 14° from [1−11]": 17}, "electron_density_of_states_mass_mₑ": 5.4, "effective_density_of_conduction_states_at_300_K_per_cm3": 3.2e+20, "conduction_bottom_at": "Γ", "distance_to_the_next_conduction_band_eV": 0.19, "hole_mass_mₑ": 8.0, "hole_masses_by_direction_mₑ": {"at 22° from [1−10]": 5.3, "at 20° from a": 7.4, "at 6° from the normal to the ab plane": 18}, "hole_density_of_states_mass_mₑ": 6.0, "effective_density_of_valence_states_at_300_K_per_cm3": 3.7e+20, "valence_top_at": "zone-boundary point k = (0, 0.5, −0.5)", "distance_to_the_next_valence_band_eV": 0.06}, "ground_state": {"method": "r²SCAN+rVV10", "program": "dft", "energy_above_hull_meV_per_atom": 210, "magnetic_order": "none"}, "notes_on_the_results": {"notes": ["The remaining notes are on the crystal's structure and ground state.", "The crystal's relaxation moved far from the starting structure.", "Its volume ends 8% smaller than in the measured structure from which it began. The calculation leaves out thermal and zero-point expansion."], "on_the_method": {"known_error": "We have no test on crystals of molecules or on bands as narrow as its electrons' and holes', whose masses depend strongly on the functional, and whose real carriers often hop as small polarons."}}, "run_times": {"this_property": ["r²SCAN+rVV10 single point with band energies, 5 runs (58 atoms, 24 k-points): from 17 s (bands at 61 k-points) to 45 s (bands at 320 k-points) on 16 vCPUs (AMD EPYC), summing to 2.4 min.", "BoltzTraP2, band interpolation and Boltzmann transport (58 atoms, 4 bands, 410 irreducible k-points): 4 s on 4 vCPUs (AMD EPYC).", "Together these used 38 vCPU-minutes."]}}